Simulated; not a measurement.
{"material": "amorphous Zn₅₃Si₂₀Sn₁₉Ga₈ oxide", "family": "amorphous oxide semiconductors", "design": {"base": "Zn", "second": "Sn", "second_percent": 19, "third": "Si", "third_percent": 20, "fourth": "Ga", "fourth_percent": 8}, "nominal_atomic_percent": {"Ga": 3.29, "O": 58.85, "Si": 8.23, "Sn": 7.82, "Zn": 21.81}, "method": "One cell of this glass, which learned potentials quenched from the melt and DFT then relaxed. One cell's values scatter about the glass's. Springs kept the hot anions from pairing. So fast a quench leaves more disorder than a real glass has, and the composition may really crystallise or unmix. VASP then calculated the cells in r²SCAN+rVV10 at one k-point, without spin. A cell counts as relaxed if no force is over 0.15 eV/Å. A learned potential proposes how the ions follow a strain or a field, and directions in which it slides are pinned. That can leave one cell's modulus a fifth too high. The moduli are Voigt's averages, an upper bound. Neighbours are counted within 1.32 times the cation's usual distance to its three nearest anions, and their means are over the cations. The mean bond length averages each kind of bond's median. The formation energy is from the elements' crystals and molecules, whose runs had their own cutoff and k-meshes, with no correction. The electrons' responses are plain r²SCAN's. ε∞ is from our DFT code, by perturbation theory on a 3×3×3 mesh, with the cells as VASP had relaxed them. The ions' part of κ is VASP's, with Born charges from a finite field at one k-point. The spectrum is VASP's, of independent electrons on a 3×3×3 mesh, with the empty bands raised by HSE06's shift. Tauc's line is fitted where α is 30,000 to 200,000 per cm, and no gap is given where it ends well below the cells' lowest transitions. The index is at 633 nm, from our DFT code's ε∞, with that spectrum's dispersion.", "check_against_measurements": {"summary": "Against measurements on dense films and bulk glasses of oxides and oxynitrides, this method's mean error, and its root-mean-square error in a change, were: density 1% low and 5% (45 cases); Young's modulus 18% low and 21% (29 cases); index 1% high and 3% (34 cases); dielectric constant κ 3% low and 37% (76 cases); Tauc gap 13% low and 23% (31 cases, and 1 with no value). Over amorphous materials of all sorts, they were 1% high and 2% for 50 bond lengths, and 1% high and 13% for 53 coordination numbers. No formation energy or thermal conductivity was compared. Those cases had ε∞ from VASP's finite field at one k-point, so the index and κ with our DFT code's ε∞ haven't been compared with measurements.", "properties": {"density": {"bar": "met", "least_change_taken_as_resolved": "12%"}, "Young's modulus": {"bar": "missed, with an error in a change of 21% (23% among films), against a bar of 11% and 64% for predicting no change", "least_change_taken_as_resolved": "26%"}, "refractive index": {"bar": "missed, with an error in a change of 4.1% among films, against a bar of 3.5% and 19% for predicting no change", "least_change_taken_as_resolved": "7%"}, "dielectric constant κ": {"bar": "missed, with an error in a change of 37% (45% among films), against a bar of 15% and 90% for predicting no change", "least_change_taken_as_resolved": "57%"}, "mean bond length": {"bar": "missed, with an error in a change of 2.7% among films, against a bar of 2% and 22% for predicting no change", "least_change_taken_as_resolved": "4%"}, "mean coordination number": {"bar": "missed, with an error in a change of 13% (15% among films), against a bar of 10% and 69% for predicting no change", "least_change_taken_as_resolved": "17%"}}}, "atoms_in_the_cell": {"Ga": 4, "O": 60, "Si": 8, "Sn": 8, "Zn": 22}, "density_g_per_cm3": 5.193, "youngs_modulus_gpa": 108.072, "mean_coordination": 4.667, "mean_bond_length_angstrom": 1.949, "formation_energy_ev_per_atom": -1.994, "static_dielectric_constant": 11.898, "refractive_index": 1.926, "bulk_modulus_gpa": 107.75, "shear_modulus_gpa": 40.542, "electronic_dielectric_constant": 3.594, "hse06_gap_between_levels_at_gamma_ev": 3.096, "failures": [], "structure_from_the_learned_potential": {"cubic_cell_side_angstrom": 10.765, "positions_angstrom": {"Ga": [[3.813, 7.129, 3.028], [3.604, 3.443, 1.174], [7.56, 4.997, 9.499], [1.768, 2.817, 3.834]], "O": [[3.994, 10.009, 6.818], [1.56, 6.338, 5.28], [10.479, 6.797, 3.439], [0.753, 2.185, 2.451], [3.847, 7.248, 1.099], [9.113, 0.486, 7.961], [2.53, 9.9, 1.753], [6.248, 6.242, 5.852], [1.662, 8.856, 7.423], [4.218, 10.737, 3.568], [5.418, 8.153, 3.576], [3.882, 7.752, 8.24], [10.538, 4.976, 1.16], [1.937, 4.195, 7.924], [2.183, 6.056, 2.755], [3.924, 2.34, 8.593], [9.947, 7.656, 1.162], [6.928, 10.621, 2.996], [2.334, 3.228, 5.528], [9.418, 2.034, 0.317], [8.139, 9.275, 0.236], [2.78, 8.496, 4.01], [8.477, 2.562, 2.703], [6.626, 8.706, 7.922], [1.6, 0.151, 4.013], [8.813, 6.247, 10.114], [10.7, 3.684, 9.469], [2.152, 4.163, 0.38], [8.115, 8.07, 3.865], [6.275, 6.471, 9.532], [9.228, 6.565, 5.659], [6.944, 6.914, 1.619], [5.013, 4.212, 0.252], [1.115, 1.583, 8.163], [9.329, 0.825, 4.873], [10.455, 3.363, 6.862], [3.35, 3.182, 2.947], [1.467, 6.802, 9.858], [4.953, 5.594, 3.334], [4.296, 5.299, 7.794], [8.064, 5.555, 7.684], [5.283, 3.388, 5.903], [5.475, 9.923, 0.86], [7.848, 4.196, 0.59], [10.438, 8.853, 5.043], [4.179, 1.716, 0.589], [5.891, 2.234, 3.386], [3.116, 9.947, 9.416], [1.163, 1.33, 10.683], [9.203, 8.084, 7.925], [0.419, 4.345, 4.04], [10.619, 9.557, 10.155], [6.839, 1.746, 0.666], [6.113, 0.779, 9.031], [6.768, 3.576, 8.675], [6.779, 0.0, 5.801], [8.071, 3.04, 5.454], [10.741, 6.075, 7.733], [10.121, 10.185, 1.942], [8.177, 5.327, 3.297]], "Si": [[9.544, 7.64, 4.477], [9.758, 9.174, 0.73], [9.279, 6.563, 7.272], [0.672, 3.118, 8.134], [2.762, 10.015, 3.366], [8.162, 2.652, 1.117], [0.99, 5.883, 3.822], [3.18, 9.214, 7.948]], "Sn": [[5.333, 0.825, 2.058], [6.665, 6.554, 3.874], [8.816, 5.995, 1.442], [5.518, 2.533, 9.837], [5.615, 6.913, 7.629], [0.404, 3.096, 0.651], [3.668, 3.522, 6.999], [7.531, 1.396, 4.269]], "Zn": [[1.035, 0.379, 1.568], [9.374, 1.784, 6.581], [0.407, 8.263, 8.801], [5.663, 9.765, 4.597], [0.838, 4.845, 6.26], [4.849, 3.751, 4.051], [8.23, 9.791, 7.136], [6.951, 4.129, 6.631], [1.522, 8.314, 5.571], [10.648, 5.625, 9.732], [1.949, 6.137, 0.84], [9.217, 3.873, 4.055], [6.832, 8.875, 1.995], [5.652, 10.671, 7.441], [10.432, 0.643, 9.367], [6.96, 10.631, 10.382], [10.459, 10.481, 3.898], [7.799, 7.941, 9.485], [2.772, 6.023, 8.719], [5.407, 6.129, 0.577], [2.621, 1.091, 9.411], [3.71, 9.124, 0.366]]}}, "structure_relaxed_by_dft": {"cubic_cell_side_angstrom": 10.719, "positions_angstrom": {"Ga": [[3.762, 7.121, 3.026], [3.584, 3.397, 1.184], [7.527, 4.968, 9.467], [1.832, 2.422, 3.871]], "O": [[3.987, 9.98, 6.733], [1.581, 6.292, 5.255], [10.434, 6.777, 3.427], [0.697, 2.136, 2.445], [3.809, 7.254, 1.094], [9.002, 0.492, 7.991], [2.524, 9.932, 1.785], [6.197, 6.177, 5.798], [1.635, 8.872, 7.382], [4.244, 0.012, 3.586], [5.36, 8.11, 3.598], [3.838, 7.701, 8.115], [10.517, 4.966, 1.207], [1.921, 4.165, 7.887], [2.171, 6.032, 2.741], [3.915, 2.302, 8.536], [9.935, 7.619, 1.15], [6.921, 10.58, 2.992], [2.283, 3.099, 5.526], [9.403, 1.988, 0.295], [8.124, 9.234, 0.238], [2.722, 8.536, 4.019], [8.479, 2.526, 2.684], [6.589, 8.651, 7.872], [1.683, 0.346, 4.069], [8.783, 6.219, 10.084], [10.647, 3.681, 9.457], [2.159, 4.164, 0.383], [8.07, 8.063, 3.786], [6.228, 6.438, 9.505], [9.136, 6.629, 5.63], [6.911, 6.882, 1.607], [5.007, 4.175, 0.271], [1.068, 1.555, 8.114], [9.329, 0.867, 4.874], [10.346, 3.353, 6.875], [3.335, 3.027, 2.947], [1.459, 6.803, 9.794], [4.905, 5.554, 3.283], [4.289, 5.239, 7.754], [7.996, 5.587, 7.652], [5.245, 3.316, 5.857], [5.474, 9.872, 0.865], [7.846, 4.161, 0.585], [10.407, 8.866, 4.985], [4.168, 1.681, 0.562], [5.908, 2.254, 3.338], [3.132, 9.9, 9.354], [1.211, 1.389, 10.628], [9.197, 8.08, 7.926], [0.382, 4.317, 4.068], [10.614, 9.579, 10.157], [6.825, 1.721, 0.65], [6.085, 0.762, 8.988], [6.754, 3.543, 8.623], [6.791, 10.715, 5.785], [8.015, 3.033, 5.43], [10.696, 6.034, 7.649], [10.077, 10.141, 1.974], [8.136, 5.294, 3.29]], "Si": [[9.496, 7.656, 4.426], [9.73, 9.141, 0.745], [9.239, 6.567, 7.235], [0.645, 3.103, 8.113], [2.779, 10.051, 3.394], [8.148, 2.616, 1.103], [0.974, 5.823, 3.803], [3.172, 9.186, 7.873]], "Sn": [[5.334, 0.831, 2.043], [6.62, 6.511, 3.835], [8.791, 5.966, 1.451], [5.497, 2.514, 9.785], [5.598, 6.854, 7.587], [0.418, 3.109, 0.683], [3.639, 3.475, 6.952], [7.516, 1.394, 4.253]], "Zn": [[1.001, 0.367, 1.475], [9.281, 1.774, 6.606], [0.416, 8.29, 8.791], [5.641, 9.713, 4.616], [0.806, 4.739, 6.153], [4.816, 3.723, 4.013], [8.188, 9.74, 7.12], [6.9, 4.125, 6.58], [1.488, 8.239, 5.572], [10.608, 5.624, 9.649], [1.934, 6.136, 0.825], [9.2, 3.842, 4.042], [6.845, 8.843, 2.007], [5.63, 10.648, 7.395], [10.327, 0.71, 9.38], [6.96, 10.583, 10.324], [10.453, 10.503, 3.882], [7.748, 7.895, 9.462], [2.727, 5.996, 8.614], [5.35, 6.101, 0.586], [2.61, 1.077, 9.342], [3.703, 9.119, 0.369]]}}, "run_times": ["r²SCAN response to a field in our DFT code, 4 runs (100 to 102 atoms): 27 to 32 s each on one H100."]}